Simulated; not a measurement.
{"formula": "Sc5IrPt4", "space_group": "P4/mmm", "property": "magnetic ground state among collinear orders", "method": {"name": "r²SCAN", "program": "dft", "known_error": "On metals with no moment on V to Ni or in an f shell in our tests, it told rightly whether a magnet has a net moment or is an antiferromagnet in 4 of 7, gave moments to 7 of 18 that have no magnetic order, and made weak magnets' moments several times too large. Its competing phases and elements may have used any of our builds. Put on one zero, their energies agreed within 0.13 meV per atom in nine of ten, but about one magnetic run in fifty ended in another state."}, "notes": ["The moments are spins alone, and a site's is that within a sphere whose radius is about 0.4 of its atom's shortest bond.", "The values with spin–orbit coupling rest on a further run, with no atom moved and the spins started along c. All the others leave it out.", "The polarisation is averaged over about 0.1 eV.", "This is the lowest state found from seven collinear starts. The list's distances and energies, per Ir, are from rougher runs with fewer k-points, on the structure relaxed from parallel spins."], "caution": "Some of these results are doubtful; see the notes after them.", "structure": {"cell": {"a": 3.26, "c": 16.455}, "sites": [["Sc", "1a", 0, 0, 0], ["Sc", "2g", 0, 0, 0.2022], ["Sc", "2g", 0, 0, 0.4028], ["Ir", "1d", 0.5, 0.5, 0.5], ["Pt", "2h", 0.5, 0.5, 0.1015], ["Pt", "2h", 0.5, 0.5, 0.3024]], "relaxed_in": "r²SCAN", "starting_structure": "a calculated one from the Alexandria database"}, "values": {"magnetic_order": "ferromagnetic", "kind_of_order_is_decided_in_this_method": false, "net_moment_μB_per_formula_unit": 0.1, "magnetisation_T": 0.007, "site_moments_μB": {"Ir": 0.15}, "spin_polarisation_at_fermi_level_percent": 5, "with_spin_orbit": {"sizes_of_spin_moments_μB": {"Ir": 0.18}, "net_spin_moment_μB_per_formula_unit": 0.15}, "without_it_on_the_same_k_points": {"sizes_of_spin_moments_μB": {"Ir": 0.22}, "net_spin_moment_μB_per_formula_unit": 0.18}, "list_of_orders": [{"order": "parallel spins", "energy_meV_per_magnetic_atom": 0}, {"order": "spins opposed in all of the Ir–Ir pairs at 16.45 Å", "energy_meV_per_magnetic_atom": 0.0}, {"order": "no moments", "energy_meV_per_magnetic_atom": 3.9}]}, "ground_state": {"method": "r²SCAN", "program": "dft", "energy_above_hull_meV_per_atom": 17}, "notes_on_the_results": {"notes": ["By their coarse meshes of k-points, the list's energies can be several meV off.", "The magnetic order is undecided, since the lowest states are too close to rank with confidence. The values are for one of them. DFT often gives a metal weak moments that the real one lacks, so this one's may not be real."]}}